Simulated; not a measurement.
{"formula": "AgGa2Al2", "space_group": "R-3m", "property": "electric field gradients and quadrupole couplings", "method": {"name": "r²SCAN", "program": "dft", "known_error": "In our tests on 74 crystals, 83 quadrupole couplings of various elements lay typically 10% from the measured ones, and within 25% four times in five, though small ones can be far off."}, "notes": ["The gradients are for atoms at rest. Vzz is the tensor's principal value of largest size. A coupling is the size of eQVzz/h, for the isotope's tabulated quadrupole moment Q (Stone, IAEA, INDC(NDS)-0833, 2021)."], "caution": "Some of these results are doubtful; see the notes after them.", "values": {"sites": {"Ag": {"Vzz_1e21_V_per_m2": 1.3, "asymmetry": 0.0}, "Ga": {"Vzz_1e21_V_per_m2": -0.76, "asymmetry": 0.0, "isotope": "69Ga", "quadrupole_coupling_size_MHz": 3.14, "highest_NQR_line_MHz": 1.57}, "Al": {"Vzz_1e21_V_per_m2": 0.13, "asymmetry": 0.0, "Vzz_axis": "along c", "isotope": "27Al", "quadrupole_coupling_size_MHz": 0.475, "highest_NQR_line_MHz": 0.143}}}, "structure": {"cell": {"a": 2.892, "c": 35.083}, "sites": [["Ag", "3a", 0, 0, 0], ["Ga", "6c", 0, 0, 0.1312], ["Al", "6c", 0, 0, 0.3988]], "relaxed_in": "r²SCAN", "starting_structure": "a calculated one from the Alexandria database"}, "ground_state": {"method": "r²SCAN", "program": "dft", "energy_above_hull_meV_per_atom": 101, "magnetic_order": "none"}, "notes_on_the_results": {"notes": ["By Löwdin's projections, Al's p orbital along the axis of Vzz holds 0.78 electrons, and the two across it 0.69 each on average. These counts move charge from anions to cations, so they compare only between sites with like neighbours, and to about 0.03 electron. In our tests an imbalance of under 0.2 electron followed the gradient poorly.", "At Ag and Ga, a coarser mesh of k-points may change the gradient by up to a quarter, or by 0.04 × 10²¹ V/m² where it is small."]}, "run_times": {"this_property": ["r²SCAN single point with electric field gradients (5 atoms, 5,488 k-points): 7 s on 16 vCPUs (AMD EPYC).", "r²SCAN single point with electric field gradients (5 atoms, 2,450 k-points): 22 s on 4 vCPUs (AMD EPYC).", "r²SCAN single point (5 atoms, 1,323 k-points): 14 s on 4 vCPUs (AMD EPYC).", "Together these used 4.3 vCPU-minutes."]}}